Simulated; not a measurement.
{"title": "A matched pair for the selective deposition of Mo: MoO₂Cl₂, with nPrCOOH as the inhibitor, on Mo(110) and on SiO₂", "precursor": "MoO₂Cl₂ [dichlorodioxomolybdenum]", "inhibitor": "nPrCOOH [butanoic acid]", "co-reactant": "H₂ [hydrogen]", "series": ["Selective deposition: MoO₂Cl₂ [dichlorodioxomolybdenum], after each inhibitor, on two surfaces. The first is bare Mo(110), and the second is amorphous SiO₂ with 4.1 OH per nm²"], "method": "Plane-wave PAW DFT, on periodic slabs. Learned potentials quenched any glass and proposed the poses and paths, and r²SCAN+rVV10 refined the lowest, so it gives the structures, bond lengths and charges. The other functionals' energies are single points on those structures, with hybrids only where the slab has a gap. A lower pose or path may exist, and only a few sorts of first reaction were searched. On a layer those were up to three sorts at what is left of the surface, and one attack on the inhibitor.", "known_errors": "Such calculations failed our test of whether they predict a measured selectivity. A kinetic rule, which we fixed beforehand, turned their energies into a call of growth on one surface, on the other, or with no selectivity. It was right for 22 of 50 published cases (44%), where always saying “no selectivity” is right for 25. Of the 25 selective cases it got 6 and had 3 backwards, and it called 9 of the other 25 selective. Where all the functionals agreed it was right for 19 of 38. On 24 further cases it got 11, as does that same guess. This tests the slabs, the energies and that rule together, and says nothing of any one energy's accuracy. The simpler comparisons of rates that are given here weren't tested themselves, and neither they nor the methods' agreement should be read as a forecast of whether or where a film grows. Each surface is one small, ideal patch, which is taken to stay as it is. A rate is that of the most reactive site that was found, however scarce, so a face with few such sites can seem as reactive as one with many. Steps, grain boundaries, dirt, later reactions, the precursor's decomposition in the gas and the growth of nuclei are left out, so a ratio of first steps' rates isn't a film's selectivity. This method's transition states missed our check against measurements: r²SCAN+rVV10 put 18 of 19, mostly of small molecules on silicon and metals, lower against the gas than experiments do, and was off by 0.38 eV on average (76% of their mean size, or 3.7 decades in a rate at 250 °C), and rev-vdW-DF2 by 0.30 eV (59%). A second check judged r²SCAN+rVV10's mean errors by pass marks that we fixed beforehand. Its measurements are mostly of small molecules, and its desorptions mostly of weakly bound ones, near 200 K. The 55 free-energy barriers to desorption from metals were 22% off, mostly too high, which passes, but is no better than guessing one value for all (rev-vdW-DF2 was 30% off, mostly too low, and misses). Without Au and Ag r²SCAN+rVV10's error is 32%, which would miss. The 31 on bare oxides and graphite were 18% off, which passes (rev-vdW-DF2 was 29% off, and misses). The 20 prefactors of desorption were 1.5 decades off, mostly too high, which only just passes, but is no better than guessing one value for all. The 16 free-energy barriers to a first reaction on metals were 26% off, mostly too low, which misses (rev-vdW-DF2 was 26% off, mostly too low, and misses). The 14 free-energy barriers to a layer's decomposition on metals were 51% off, mostly too high, which misses, and is no better than guessing one value for all (rev-vdW-DF2 was 50% off, and misses). The worst was four times too high, in a perfect layer that left its fragments no free site, and 3 more layers gave no value. The 10 chances that a precursor reacts at a collision were 4.2 decades off, too high in 8, which misses, and is no better than guessing one value for all (rev-vdW-DF2 was 4.0 decades off, too high in 8, and misses). About half of those references are our estimates from the dose that saturates a face, whereas the calculation is for its best site. The 12 chances that H₂ or CH₄ reacts at a collision with a metal were 1.6 decades off, too high in 12, which passes (rev-vdW-DF2 was 1.0 decades off, too high in 10, and passes). The 43 full layers' densities were 27% off, which misses. On metals the outcome was right for 42 of 43 molecules that react on heating, and 18 of 27 that leave whole, which misses. Another 5 of its slowest cases hadn't ended. No rate was checked for a precursor of Mo, Ru or Hf, on a native oxide, or for any precursor on a layer. The SiO₂ slab isn't in its lowest form. The values here count from the slab as it was prepared, unless they say otherwise.", "definitions": "Energies are electronic ones, in eV, with no zero-point term. A binding energy, a top and a reaction energy count from the surface and the molecule apart, and are negative where they lie lower. A reaction's top is its highest saddle, or what stands in for one, and its products may lie higher still. Its barrier is that top above the whole molecule's bound state, as it's given. No barrier was searched between that state and the gas or a path's start, so the desorption barrier is taken as the binding's size. A reaction's values are those of the site where its path was followed, and its product may lie lower at another. A table of the fastest reaction's rates takes each method's own fastest at each temperature. But on a layer each reaction's way in from the gas was followed too, and gives the top where it's the harder step. A layer's loss counts from the intact layer, with any co-reactant apart. It's that of one of the better-held molecules, so a weaker one may go sooner, and the last ones later. A method that has no value for it is given r²SCAN+rVV10's in the fates. Those and the uptakes are a freshly dosed layer's, before any co-reactant. A star marks what is bound to the surface, and ·H a molecule or ligand that has taken up a hydrogen.", "rates": {"about": "Rates are by transition-state theory, from each named method's energies on r²SCAN+rVV10's structures, with a value for each temperature. The spread is the range of the methods' logarithms. rev-vdW-DF2 and optB88-vdW are close kin, so their agreement shows little. Gases are ideal, with their translation, rigid rotation, symmetry number and spin. Calculated vibrations are r²SCAN+rVV10's harmonic ones, of the whole molecule and of the surface's light atoms that it engages. A small imaginary one counts as real, and any under 50 cm⁻¹ is raised to that. Vibrations from the clean face are r²SCAN+rVV10's harmonic ones for the same sort of state without the inhibitor, so they leave out any entropy that crowding takes. Estimated vibrations come from a rule of ours, which turns a gas's rigid motions into soft vibrations and is fitted to calculated ones, so their prefactors are only typical ones. On 919 calculated states, most of them outside that fit, it misses the free energy's thermal part by 12% on average (about 13-fold in a rate at 280 °C), and by far more with bulky ligands, so it's shifted to match a like calculated state where there is one. Every site is taken to cover 0.2 nm², to match the calculated one, to ignore its neighbours and to trap each molecule that strikes it while it's empty. Desorption follows from that by detailed balance. “At once” marks a constant over kT/h, about 10¹³ s⁻¹, where this theory fails and no spread is given. A reaction's rate is how fast an unreacted site is converted for good, if that were its only reaction. A product can fall back until its by-product leaves, or until a further step uses it up, which is assumed to take a second. Only the time that a site spends unreacted is counted, unless a reaction's note says otherwise, so a rate can exceed that step's. A reaction with no barrier, whose product lies below the bound molecule, is taken straight from the gas, with no wait as that molecule, so its rate is an upper limit. A layer's group that leaves as a molecule counts as lost only once it's in the gas. An H atom that splits off an arriving molecule on a metal is assumed not to return. The rate includes the wait for a molecule, so it can't exceed the collisions, and methods that all reach that limit may still differ on the barrier. Tunnelling, other conformers and a weakly bound molecule's free gliding are left out, so the spread isn't the whole error. These are single steps on an ideal face, and not rates of growth.", "celsius": [250, 400, 550], "pressures_Pa": {"precursor": 10, "inhibitor": 100, "co-reactant": 100}}, "surfaces": {"Mo(110)": {"is": "bare Mo(110)", "work_function_eV": {"r²SCAN+rVV10": 4.74}}, "SiO₂": {"is": "amorphous SiO₂ with 4.1 OH per nm²", "note": "This is one patch of 1.5 nm² of one glass, whose sites differ from each other and from other patches'. It has strained small rings, and hollows about 5 Å deep.", "slab's_band_edges_from_the_vacuum_eV": {"r²SCAN+rVV10": {"highest_filled": -8.15, "lowest_empty": -1.93}, "HSE06-D3(BJ)": {"highest_filled": -9.09, "lowest_empty": -1.75}}}}, "precursor_on_the_clean_surfaces": {"Mo(110)": {"cell": "1.12 nm², 64 atoms before the gas, 3×3 k-points and 540 eV", "doubts": ["Some of these results are doubtful; see the notes after them."], "whole_molecule": {"held_by": "4 bonds between its Mo and the face's Mo, 4 bonds between its O and the face's Mo and 5 bonds between its Cl and the face's Mo", "shortest_distances_Å": {"its Mo to the face's Mo": 2.39, "its O to the face's Mo": 1.91, "its Cl to the face's Mo": 2.51}, "its_most_stretched_bond": "Mo–Cl, by 27%", "bader_charge_of_the_bound_molecule_e": -2.42, "binding_energy_eV": {"r²SCAN+rVV10": -5.06, "rev-vdW-DF2": -4.54, "optB88-vdW": -4.52, "spread": "0.54 eV (11%)"}, "vibrations": "calculated", "desorption": {"log10_prefactor_per_second_at_400_C": 17.6, "log10_rate_constant_per_second": {"r²SCAN+rVV10": [-30.1, -19.5, -12.7], "rev-vdW-DF2": [-25.1, -15.5, -9.5], "optB88-vdW": [-24.9, -15.4, -9.4], "spread": [5.2, 4.1, 3.3]}}}, "fastest_reaction_by_r²SCAN+rVV10_at_400_C": {"equation": "MoO₂Cl₂ → MoO₂Cl* + Cl*", "doubts": ["Some of these results are doubtful; see the notes after them."], "sort": "scission of its Mo–Cl bond", "bader_charge_of_the_gas's_atoms_at_its_end_e": -2.71, "reaction_energy_eV": {"r²SCAN+rVV10": -5.98, "rev-vdW-DF2": -5.35, "optB88-vdW": -5.3, "spread": "0.68 eV (11%)"}, "vibrations": "calculated", "notes_on_the_results": {"doubts": ["No barrier was found on the path to its product, so its rate is an upper limit.", "Its reaction energy is that of a lower form of the product, to which no way was calculated."]}}, "other_reactions": [{"equation": "MoO₂Cl₂ → MoOCl* + O* + Cl*, in which further bonds part too", "doubts": ["Some of these results are doubtful; see the notes after them."], "r²SCAN+rVV10": {"reaction_energy_eV": -6.15}, "notes_on_the_results": {"doubts": ["Another proposed path, which might be lower, came to nothing in DFT.", "One of its bonds parts where no saddle was located, so its saddle is that of another stage.", "Bonds other than its own changed too, and the energies include that."]}}], "notes_on_the_results": {"doubts": ["The bound molecule has a bond far longer than in the gas (Mo–Cl, by 27%), so it's only loosely called whole.", "The single point of the bound molecule has a force of 0.18 eV/Å, where the run that made its structure had 0.02. That run had no spin, and the single point has moments."]}}, "SiO₂": "It isn't given here."}, "inhibitor_on_the_clean_surfaces": {"Mo(110)": {"cell": "1.12 nm², 64 atoms before the gas, 3×3 k-points and 540 eV", "whole_molecule": {"held_by": "1 bond between its C and the face's Mo and 4 bonds between its O and the face's Mo", "shortest_distances_Å": {"its C to the face's Mo": 2.16, "its O to the face's Mo": 2.14}, "its_most_stretched_bond": "C–O, by 20%", "bader_charge_of_the_bound_molecule_e": -1.04, "binding_energy_eV": {"r²SCAN+rVV10": -2.06, "rev-vdW-DF2": -1.79, "optB88-vdW": -1.84, "spread": "0.27 eV (13%)"}, "vibrations": "calculated", "desorption": {"log10_prefactor_per_second_at_400_C": 18.1, "log10_rate_constant_per_second": {"r²SCAN+rVV10": [-1.1, 3.2, 5.9], "rev-vdW-DF2": [1.5, 5.2, 7.6], "optB88-vdW": [1.0, 4.8, 7.2], "spread": [2.6, 2.0, 1.7]}}}, "fastest_reaction_by_r²SCAN+rVV10_at_400_C": {"equation": "nPrCOOH → C₄H₇O* + O* + H*, in which further bonds part too", "sort": "scission of its O–H bond", "lengths_at_its_top_Å": {"O–H, parting": 1.24}, "bader_charge_of_the_gas's_atoms_at_its_end_e": -2.72, "reaction_energy_eV": {"r²SCAN+rVV10": -4.62, "rev-vdW-DF2": -4.22, "optB88-vdW": -4.25, "spread": "0.40 eV (9%)"}, "vibrations": "calculated", "log10_prefactor_per_second_at_400_C": 12.6, "notes_on_the_results": {"doubts": ["Bonds other than its own changed too, and the energies include that."]}}, "other_reactions": [{"equation": "nPrCOOH → C₄H₇O₂* + H*, by C–H scission", "doubts": ["Some of these results are doubtful; see the notes after them."], "r²SCAN+rVV10": {"reaction_energy_eV": -2.21}, "notes_on_the_results": {"doubts": ["Its reaction energy is that of a lower form of the product, to which no way was calculated."]}}]}, "SiO₂": {"cell": "1.45 nm², 101 atoms before the gas, 1×1 k-points and 540 eV", "whole_molecule": {"held_by": "2 hydrogen bonds between its O and the face's H and 1 hydrogen bond between its H and the face's O", "shortest_distances_Å": {"its O to the face's H": 1.76, "its H to the face's O": 1.81}, "bader_charge_of_the_bound_molecule_e": 0.03, "binding_energy_eV": {"r²SCAN+rVV10": -1.33, "rev-vdW-DF2": -1.25, "optB88-vdW": -1.48, "HSE06-D3(BJ)": -1.36, "ωB97M-V": -1.31, "spread": "0.23 eV (17%)"}, "vibrations": "calculated", "desorption": {"log10_prefactor_per_second_at_400_C": 18.4, "log10_rate_constant_per_second": {"r²SCAN+rVV10": [6.7, 9.4, 11.0], "rev-vdW-DF2": [7.5, 10.0, 11.5], "optB88-vdW": [5.2, 8.2, 10.0], "HSE06-D3(BJ)": [6.4, 9.1, 10.8], "ωB97M-V": [6.9, 9.5, 11.1], "spread": [2.3, 1.8, 1.5]}}}, "fastest_reaction_by_r²SCAN+rVV10_at_400_C": {"equation": "OH* + nPrCOOH → C₄H₇O₂* + H₂O", "sort": "condensation of its O–H with the face's O–H group", "lengths_at_its_top_Å": {"O–H, parting": 1.15, "Si–O, parting": 1.78, "H–O, forming": 1.24, "Si–O, forming": 1.83}, "reaction_energy_with_the_by_product_in_the_gas_eV": {"r²SCAN+rVV10": -0.08, "rev-vdW-DF2": -0.03, "optB88-vdW": -0.2, "HSE06-D3(BJ)": -0.11, "ωB97M-V": -0.15, "spread": "0.17 eV"}, "the_same_with_the_product_settled_to_a_lower_form_which_the_rates_do_not_use_eV": {"r²SCAN+rVV10": -0.32, "rev-vdW-DF2": -0.32, "optB88-vdW": -0.47, "HSE06-D3(BJ)": -0.39, "ωB97M-V": -0.36, "spread": "0.15 eV (47%)"}, "desorption_barrier_of_the_by_product_eV": {"r²SCAN+rVV10": 0.62, "rev-vdW-DF2": 0.61, "optB88-vdW": 0.65, "HSE06-D3(BJ)": 0.62, "ωB97M-V": 0.54, "spread": "0.11 eV (18%)"}, "vibrations": "calculated", "log10_prefactor_per_second_at_400_C": 12.7}, "other_reactions": [{"equation": "nPrCOOH → C₄H₇O₂* + H*, by O–H scission, opening one of the face's Si–O bonds", "r²SCAN+rVV10": {"reaction_energy_eV": -0.87}, "notes_on_the_results": {"doubts": ["At 400 °C its product mostly falls back."]}}]}}, "inhibitor_layers": {"Mo(110)": {"form": "a layer of C₄H₇O and O from nPrCOOH, held by C–Mo and O–Mo bonds (nPrCOOH → C₄H₇O* + O* + ½ H₂)", "doubts": ["Some of these results are doubtful; see the notes after them."], "molecules_in_the_cell": 6, "molecules_per_nm2": 3.9, "height_Å": 5.7, "bonds_to_the_face_of_its_largest_fragment": {"C–Mo": {"for_each_molecule": 3.0, "mean_Å": 2.28}, "O–Mo": {"for_each_molecule": 2.2, "mean_Å": 2.17}}, "share_of_the_face_hidden_from_above": 0.97, "widest_opening_from_above_Å": 0.7, "widest_opening_with_one_missing_Å": 2.4, "energy_of_adding_the_first_eV": {"r²SCAN+rVV10": -4.09, "rev-vdW-DF2": -3.81, "optB88-vdW": -3.86, "spread": "0.28 eV (7%)"}, "loss_by_heat": {"equation": "C₄H₇O* → C₃H₇* + CO*", "doubts": ["An acid's layer on a metal may also decompose by C–O or C–H scission, which wasn't searched, and so may go far sooner than this.", "Some of these results are doubtful; see the notes after them."], "reaction_energy_eV": {"r²SCAN+rVV10": 1.34, "rev-vdW-DF2": 1.34, "optB88-vdW": 1.33, "spread": "0.01 eV (1%)"}, "vibrations": "calculated and estimated", "notes_on_the_results": {"doubts": ["By r²SCAN+rVV10 at 400 °C its product mostly falls back, so its rate of crossing is an upper limit on its decomposing by this path.", "In C₄H₇O* → C₃H₇* + CO* nothing was followed to the gas. Its products lie where the path ended, which may be far above their lowest places. So the molecule may decompose nearly as fast as it crosses that top."]}}, "loss_by_H₂": {"equation": "C₄H₇O* + H₂ → C₄H₈O + H* (one of its paths)", "doubts": ["Some of these results are doubtful; see the notes after them."], "reaction_energy_with_the_by_product_in_the_gas_eV": {"r²SCAN+rVV10": 0.97, "rev-vdW-DF2": 0.9, "optB88-vdW": 1.03, "spread": "0.13 eV (13%)"}, "vibrations": "calculated", "log10_rate_per_molecule_per_second": {"r²SCAN+rVV10": [-0.6, 0.9, 1.6], "rev-vdW-DF2": [-0.6, 0.6, 1.3], "optB88-vdW": [-1.2, 0.4, 1.2], "spread": [0.6, 0.5, 0.4]}, "notes_on_the_results": {"doubts": ["One of its bonds parts where no saddle was located, so its saddle is that of another stage.", "The layer is crowded, in that its weakest molecule gains 1.3 eV less than a lone one in r²SCAN+rVV10. Any one molecule's loss can relieve that, so a fast loss may only thin the layer."]}}, "notes_on_the_results": {"doubts": ["A lone molecule's first product reacted further as DFT relaxed it, and the layer is of what it became. In a crowded layer that might not happen."]}}, "SiO₂": {"form": "a layer of C₄H₇O₂ from nPrCOOH, held by O–Si bonds, in place of some of the face's OH (nPrCOOH + OH* → C₄H₇O₂* + H₂O)", "molecules_in_the_cell": 5, "molecules_per_nm2": 3.4, "height_Å": 3.8, "bonds_to_the_face": {"O–Si": {"for_each_molecule": 1.0, "mean_Å": 1.64}}, "hydrogen_bonds": {"the face's O–H to its O": {"for_each_molecule": 0.2, "mean_Å": 1.76}}, "share_of_the_face_hidden_from_above": 0.82, "widest_opening_from_above_Å": 2.8, "widest_opening_with_one_missing_Å": 3.6, "face's_protons_left_in_the_cell": {"O–H": 1}, "energy_of_adding_the_first_eV": {"r²SCAN+rVV10": -0.29, "rev-vdW-DF2": -0.31, "optB88-vdW": -0.46, "HSE06-D3(BJ)": -0.38, "ωB97M-V": -0.34, "spread": "0.17 eV (59%)"}, "loss_by_heat": {"equation": "C₄H₇O₂* + H* → C₃H₈ + CO₂*", "doubts": ["The step C₄H₇O₂* + H* → nPrCOOH uses up a cell's 1 remaining acidic H, so by itself it can take at most 1 of its 5 molecules, and only thins the layer.", "The step C₄H₇O₂* + H* → C₃H₈ + CO₂* uses up a cell's 1 remaining acidic H, so by itself it can take at most 1 of its 5 molecules, and only thins the layer.", "Some of these results are doubtful; see the notes after them."], "reaction_energy_with_the_by_product_in_the_gas_eV": {"r²SCAN+rVV10": 1.91, "rev-vdW-DF2": 1.82, "optB88-vdW": 1.98, "HSE06-D3(BJ)": 1.92, "ωB97M-V": 1.94, "spread": "0.16 eV (8%)"}, "vibrations": "estimated", "notes_on_the_results": {"doubts": ["A stretch of its way has no located saddle, and a higher one may lie there.", "The layer is crowded, in that its weakest molecule gains 0.3 eV less than a lone one in r²SCAN+rVV10. Any one molecule's loss can relieve that, so a fast loss may only thin the layer."]}}, "loss_by_H₂": {"equation": "C₄H₇O₂* + H₂ → nPrCOOH + H*", "doubts": ["Some of these results are doubtful; see the notes after them."], "reaction_energy_with_the_by_product_in_the_gas_eV": {"r²SCAN+rVV10": 1.33, "rev-vdW-DF2": 1.16, "optB88-vdW": 1.44, "HSE06-D3(BJ)": 1.15, "ωB97M-V": 1.36, "spread": "0.29 eV (22%)"}, "vibrations": "calculated", "log10_rate_per_molecule_per_second": {"r²SCAN+rVV10": [-11.1, -8.0, -6.0], "rev-vdW-DF2": [-11.0, -7.9, -5.9], "optB88-vdW": [-11.6, -8.4, -6.3], "HSE06-D3(BJ)": [-11.1, -8.0, -6.0], "ωB97M-V": [-12.8, -9.3, -7.0], "spread": [1.8, 1.4, 1.1]}, "notes_on_the_results": {"doubts": ["Another proposed path, which might be lower, came to nothing in DFT.", "One of its bonds parts where no saddle was located, so its saddle is that of another stage.", "The layer is crowded, in that its weakest molecule gains 0.3 eV less than a lone one in r²SCAN+rVV10. Any one molecule's loss can relieve that, so a fast loss may only thin the layer."]}}}}, "precursor_on_a_full_layer": {"Mo(110)": {"note": "These take the layer as given, though r²SCAN+rVV10 doesn't show it to stay at 400 or 550 °C.", "cell": "1.54 nm², with 166 atoms in the slab and its layer, 2×2 k-points and a cutoff of 540 eV", "doubts": ["Some of these results are doubtful; see the notes after them."], "whole_molecule": {"held_by": "bonding of its O to the face's Mo, bonding of its Mo to an inhibitor's O and bonding of its Mo to the face's Mo", "shortest_distances_Å": {"its O to the face's Mo": 1.99, "its Mo to an inhibitor's O": 2.18}, "height_of_its_Mo_above_the_undisturbed_layer's_highest_heavy_atom_Å": -2.0, "bader_charge_of_the_bound_molecule_e": -0.66, "binding_energy_eV": {"r²SCAN+rVV10": -1.42, "rev-vdW-DF2": -0.89, "optB88-vdW": -1.16, "spread": "0.53 eV (37%)"}, "vibrations": "estimated", "desorption": {"log10_prefactor_per_second_at_400_C": 18.2, "log10_rate_constant_per_second": {"r²SCAN+rVV10": [5.5, 8.4, 10.1], "rev-vdW-DF2": [10.6, 12.3, "at once"], "optB88-vdW": [8.1, 10.3, 11.7], "spread": [5.1, 3.9, null]}}}, "other_reactions": [{"equation": "[O]* + MoO₂Cl₂ → Cl* + [O]MoO₂Cl*, where the inhibitor's group is in square brackets", "doubts": ["What leaves is a radical, with one unpaired electron.", "Some of these results are doubtful; see the notes after them."], "notes_on_the_results": {"doubts": ["At 400 °C its product mostly falls back.", "The surface without what leaves was built afresh from the undisturbed layer, which gave a lower form than the search's own. No path to that form was searched."]}}], "notes_on_the_results": {"doubts": ["The whole precursor binds more strongly once it has entered between the inhibitors, which is listed as a reaction.", "The search moved inhibitors by up to 1.9 Å across the face, and the energies include that. No barrier to those moves was calculated, so the layer may block more than this shows."]}}, "SiO₂": {"cell": "1.45 nm², with 156 atoms in the slab and its layer, 1×1 k-points and a cutoff of 540 eV", "whole_molecule": {"held_by": "bonding of its Mo to an inhibitor's O", "shortest_distances_Å": {"its Mo to an inhibitor's O": 2.34}, "height_of_its_Mo_above_the_undisturbed_layer's_highest_heavy_atom_Å": -1.9, "bader_charge_of_the_bound_molecule_e": -0.05, "binding_energy_eV": {"r²SCAN+rVV10": -0.79, "rev-vdW-DF2": -0.63, "optB88-vdW": -0.9, "HSE06-D3(BJ)": -0.86, "ωB97M-V": -0.86, "spread": "0.27 eV (34%)"}, "vibrations": "estimated", "desorption": {"log10_prefactor_per_second_at_400_C": 17.9, "log10_rate_constant_per_second": {"r²SCAN+rVV10": [10.5, 12.2, 13.2], "rev-vdW-DF2": [12.1, "at once", "at once"], "optB88-vdW": [9.5, 11.4, 12.6], "HSE06-D3(BJ)": [9.8, 11.7, 12.8], "ωB97M-V": [9.9, 11.7, 12.8], "spread": [2.6, null, null]}}}, "fastest_reaction_by_r²SCAN+rVV10_at_400_C": {"equation": "O–H* + MoO₂Cl₂ → O–MoO₂Cl* + HCl", "doubts": ["Some of these results are doubtful; see the notes after them."], "sort": "exchange of its Cl with the face's O–H", "lengths_at_its_top_Å": {"O–H, parting": 1.42, "H–Cl, forming": 1.41, "Mo–O, forming": 2.09}, "reaction_energy_with_the_by_product_in_the_gas_eV": {"r²SCAN+rVV10": 0.69, "rev-vdW-DF2": 0.87, "optB88-vdW": 0.62, "HSE06-D3(BJ)": 0.66, "ωB97M-V": 0.55, "spread": "0.32 eV (46%)"}, "desorption_barrier_of_the_by_product_eV": {"r²SCAN+rVV10": 0.17, "rev-vdW-DF2": 0.13, "optB88-vdW": 0.16, "HSE06-D3(BJ)": 0.1, "ωB97M-V": 0.13, "spread": "0.07 eV (41%)"}, "vibrations": "calculated and estimated", "log10_prefactor_per_second_at_400_C": 13.2, "notes_on_the_results": {"doubts": ["Its saddle wasn't followed down to the reactants and the products."]}}, "other_reactions": [{"equation": "[C₄H₇O₂]* + MoO₂Cl₂ → Cl* + [C₄H₇O₂]MoO₂Cl, where the inhibitor's group is in square brackets", "r²SCAN+rVV10": {"reaction_energy_with_the_by_product_in_the_gas_eV": 0.5}}]}}, "precursor_on_a_layer_with_one_molecule_missing": {"Mo(110)": {"note": "These take the layer as given, though r²SCAN+rVV10 doesn't show it to stay at 400 or 550 °C.", "cell": "1.54 nm², with 153 atoms in the slab and its layer, 2×2 k-points and a cutoff of 540 eV", "not_searched": ["No further reaction was searched, since in the learned potential the precursor reacts freely with the face itself."], "whole_molecule": {"held_by": "bonding of its Mo to the face's Mo, bonding of its O to the face's Mo and bonding of its Mo to an inhibitor's O", "shortest_distances_Å": {"its Mo to an inhibitor's O": 2.09, "its O to the face's Mo": 2.06, "its Mo to the face's Mo": 2.68}, "height_of_its_Mo_above_the_undisturbed_layer's_highest_heavy_atom_Å": -2.6, "bader_charge_of_the_bound_molecule_e": -0.84, "binding_energy_eV": {"r²SCAN+rVV10": -2.78, "rev-vdW-DF2": -2.35, "optB88-vdW": -2.53, "spread": "0.43 eV (15%)"}, "vibrations": "estimated", "desorption": {"log10_prefactor_per_second_at_400_C": 18.2, "log10_rate_constant_per_second": {"r²SCAN+rVV10": [-7.6, -1.8, 1.8], "rev-vdW-DF2": [-3.4, 1.5, 4.5], "optB88-vdW": [-5.2, 0.1, 3.3], "spread": [4.2, 3.3, 2.7]}}}, "fastest_reaction_by_r²SCAN+rVV10_at_400_C": {"equation": "MoO₂Cl₂ → MoO₂Cl* + Cl*", "doubts": ["Some of these results are doubtful; see the notes after them."], "sort": "scission of its Mo–Cl bond", "reaction_energy_eV": {"r²SCAN+rVV10": -2.38, "rev-vdW-DF2": -2.01, "optB88-vdW": -2.14, "spread": "0.37 eV (16%)"}, "vibrations": "from the clean face and estimated", "notes_on_the_results": {"doubts": ["No barrier was found on the path to its product. By r²SCAN+rVV10 at 400 °C its product mostly falls back, so its rate rests on the assumed further step, and would be higher if that is quicker, as when its parts move apart on the metal or one of them desorbs.", "That nothing hinders its way from the gas is the learned potential's finding alone."]}}}, "SiO₂": {"cell": "1.45 nm², with 145 atoms in the slab and its layer, 1×1 k-points and a cutoff of 540 eV", "whole_molecule": {"held_by": "bonding of its Mo to an inhibitor's O and hydrogen bonding of its O to the face's H", "shortest_distances_Å": {"its O to the face's H": 1.92, "its Mo to an inhibitor's O": 2.27}, "height_of_its_Mo_above_the_undisturbed_layer's_highest_heavy_atom_Å": -1.7, "bader_charge_of_the_bound_molecule_e": -0.05, "binding_energy_eV": {"r²SCAN+rVV10": -0.77, "rev-vdW-DF2": -0.64, "optB88-vdW": -0.84, "HSE06-D3(BJ)": -0.8, "ωB97M-V": -0.79, "spread": "0.20 eV (26%)"}, "vibrations": "estimated", "desorption": {"log10_prefactor_per_second_at_400_C": 18.0, "log10_rate_constant_per_second": {"r²SCAN+rVV10": [10.7, 12.3, "at once"], "rev-vdW-DF2": [11.9, "at once", "at once"], "optB88-vdW": [10.0, 11.8, 12.9], "HSE06-D3(BJ)": [10.4, 12.1, 13.2], "ωB97M-V": [10.5, 12.2, 13.2], "spread": [1.9, null, null]}}}, "fastest_reaction_by_r²SCAN+rVV10_at_400_C": {"equation": "O–H* + MoO₂Cl₂ → O–MoO₂Cl* + HCl", "sort": "exchange of its Cl with the face's O–H", "lengths_at_its_top_Å": {"O–H, parting": 1.36, "H–Cl, forming": 1.44, "Mo–O, forming": 2.06}, "reaction_energy_with_the_by_product_in_the_gas_eV": {"r²SCAN+rVV10": -0.24, "rev-vdW-DF2": -0.1, "optB88-vdW": -0.25, "HSE06-D3(BJ)": -0.26, "ωB97M-V": -0.33, "spread": "0.23 eV (96%)"}, "desorption_barrier_of_the_by_product_eV": {"r²SCAN+rVV10": 0.27, "rev-vdW-DF2": 0.19, "optB88-vdW": 0.27, "HSE06-D3(BJ)": 0.22, "ωB97M-V": 0.25, "spread": "0.08 eV (30%)"}, "vibrations": "calculated and estimated", "log10_prefactor_per_second_at_400_C": 13.2}}}, "comparison": {"about": "These are calculated steps on ideal slabs, and no forecast of whether or where a film grows, even where the methods agree. A rule that we built on such steps called 22 of 50 published cases of selective deposition rightly (44%), where always saying “no selectivity” gets 25. What follows comes from the same states as the rates above. The precursor's uptake is how often an empty site gains it for at least a second. Where the bound molecule stays that long, every collision is assumed to count, less any that a calculated saddle before that state turns back. Otherwise it's the collisions times the chance of its likeliest reaction that leaves its central atom there. It has a range where a product can fall back or carry that atom off, or where the whole molecule, if it ignored its neighbours, would fill most sites but leaves within a second, as the further step that uses that state up takes a second or no time. Where r²SCAN+rVV10 has a by-product leave within that second, its calculated exit is the further step, and gives no range. By our own criterion the inhibitor stays where a lone molecule takes the layer's form within 100 s at 100 Pa, and then can't return to the gas within a second. A form that loses an H to a metal, or an acidic one to a bare metallic nitride's N or a metal's adsorbed O (whose hop to the metal is assumed), stays instead unless it's over 0.2 eV uphill in free energy, with that H adsorbed or gone as H₂ at 0.1 Pa, and always where we lack the H's energy. The layer is then taken to be complete, unless heat removes one of its molecules, or takes one over the top of a scission on a metal (other than a β hydrogen's), within a second, which may only thin it, and the precursor then has no rate. Nor has it where a form that wouldn't last crosses such a top, or loses one of two fragments other than H, sooner than it returns to the gas. Otherwise, where no form stays the surface is taken to be clean, though a few molecules may still break there, and where only another form does, whose layer wasn't calculated, the precursor has no rate. A layer is full by our own cut-off on what a further molecule gains, and a missing molecule's site is as it was before the inhibitor came. Further bonds, cross-links and reactions of a molecule's leftover ligands are left out, and only a few sorts of loss were searched. A form that has given off a by-product is assumed not to return, though on a hydroxylated oxide it might, by taking a neighbouring OH's proton.", "the_inhibitor's_fate": {"Mo(110)": {"note": "These leave out a possible way of decomposing, which wasn't searched.", "r²SCAN+rVV10": ["stays as fragments", "thins or decomposes", "thins or decomposes"], "rev-vdW-DF2": ["stays as fragments", "thins or decomposes", "thins or decomposes"], "optB88-vdW": ["may decompose", "thins or decomposes", "thins or decomposes"]}, "SiO₂": {"r²SCAN+rVV10": ["stays unless it decomposes", "stays unless it decomposes", "stays unless it decomposes"], "rev-vdW-DF2": ["stays unless it decomposes", "stays unless it decomposes", "stays unless it decomposes"], "optB88-vdW": ["stays unless it decomposes", "stays unless it decomposes", "stays unless it decomposes"], "HSE06-D3(BJ)": ["stays unless it decomposes", "stays unless it decomposes", "stays unless it decomposes"], "ωB97M-V": ["stays unless it decomposes", "stays unless it decomposes", "stays unless it decomposes"]}}, "at_400_C": {"the inhibitor": "By r²SCAN+rVV10, on Mo(110) the inhibitor thins or decomposes, and on SiO₂ it stays unless it decomposes. On Mo(110) heat breaks up a better-held molecule of the layer in very roughly 10^-3 s (C₄H₇O* → C₃H₇* + CO*, +1.3 eV), though its fragments may rejoin. What that leaves can differ from the calculated gap. On Mo(110) H₂ removes a better-held molecule of the layer in very roughly 10^-1 s (C₄H₇O* + H₂ → C₄H₈O + H* (one of its paths), +1.0 eV), which may only thin it, as it's crowded. What that leaves can differ from the calculated gap. On Mo(110) the layer is of what a lone molecule went on to become (nPrCOOH → C₄H₇O* + O* + ½ H₂) after scission of its O–H bond, which might not happen in a crowd. On SiO₂ no path was found for a loss by heat (C₄H₇O₂* + H* → nPrCOOH), but its energy is only +1.6 eV, so heat may thin the layer."}}, "run_times": {"about": "Measured hours of all the calculations that this pair draws on, most of which other records share. A card is a GPU.", "programs": ["dft", "dft", "PET-MAD-S 1.6.0", "dft-python", "simple-dftd3 1.7"], "r²SCAN+rVV10": {"core_hours": 2101.47}, "rev-vdW-DF2": {"core_hours": 224.2}, "optB88-vdW": {"core_hours": 228.69}, "HSE06-D3(BJ)": {"core_hours": 83.75, "card_hours": 0.03}, "ωB97M-V": {"core_hours": 223.58, "card_hours": 0.05}, "searches, and other runs": {"core_hours": 745.53, "card_hours": 0.24}}}